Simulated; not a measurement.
{"formula": "BaRuO3", "space_group": "P6_3/mmc", "property": "band gap", "method": {"name": "HSE06, without phonons or spin–orbit coupling", "program": "dft"}, "notes": ["HSE06 exaggerates a metal's splitting of the spins, and can make a half-metal of one that really has no such gap, or no moments.", "The calculation keeps the crystal's symmetry, so it could miss a gap that needs orbitals or charges to order, or atoms to pair.", "Spin–orbit coupling, which is left out, can open a gap in a partly filled 4d or 5d shell.", "The remaining notes are on the crystal's structure and ground state.", "The measured crystal that matches it was made under high pressure, and may be only metastable at normal pressure.", "Without a U, r²SCAN can turn an insulating oxide or halide with moments into a metal.", "r²SCAN can give a metal moments that are too large, or that the real one lacks, and can choose the wrong order."], "caution": "Some of these results are doubtful; see the notes after them.", "values": {"band_gap_eV": 0.0, "gap_of_one_spin_eV": 2.3}, "structure": {"cell": {"a": 5.744, "c": 14.124}, "sites": [["Ba", "2b", 0, 0, 0.25], ["Ba", "4f", "1/3", "2/3", 0.0906], ["Ru", "2a", 0, 0, 0], ["Ru", "4f", "1/3", "2/3", 0.6564], ["O", "6h", 0.5148, 0.0296, 0.25], ["O", "12k", 0.1645, 0.329, 0.5801]], "relaxed_in": "r²SCAN", "starting_structure": "a measured one from the Crystallography Open Database"}, "ground_state": {"method": "r²SCAN", "program": "dft", "energy_above_hull_meV_per_atom": 0, "band_gap_eV": 0.0, "magnetic_order": "ferromagnetic"}, "notes_on_the_results": {"notes": ["The bands touch, cross or nearly do, so any gap is under 0.05 eV.", "The band edges aren't followed once the gap has closed, so how far the bands overlap or have crossed is unknown.", "It is a half-metal in HSE06: the majority spin has a gap of 2.30 eV, with the Fermi level about 0.8 eV above the gap's lower edge.", "HSE06's state is the lower of two that were found with the d or f orbitals filled differently, by 5 meV per atom.", "In r²SCAN it is a half-metal too.", "The remaining notes are on the crystal's structure and ground state.", "The Ru ions lie on a symmetry axis and, by a rough count from the net moment, may have their d level partly filled, and no run started from a Jahn–Teller distortion that alternates from ion to ion. So r²SCAN could have missed a gap that needs such a distortion, or an order of the orbitals or charges.", "The ground state leaves out spin–orbit coupling, which is strong on Ru, and can change or remove the moments, and with them the order and any gap."], "on_the_method": {"known_error": "In our tests HSE06 and r²SCAN disagreed on which magnets are half-metals, as on Co₂MnSi and Co₂FeSi, and we have no test of one spin's gap against measurement."}}, "run_times": {"this_property": ["HSE06 single point with band energies, 3 runs (30 atoms, 50 k-points, spin-polarised): from 7.2 min to 24 min (both of those: bands at 6 k-points) on 32 vCPUs, summing to 43 min.", "PBEsol+U single point, 5 runs (30 atoms, 9 k-points, spin-polarised): 34 s to 4.8 min each on 4 vCPUs (Intel Xeon), summing to 10 min.", "PBEsol+U search for the lowest filling of the orbitals (30 atoms, 9 k-points, spin-polarised, light settings): 15 min on 4 vCPUs (Intel Xeon).", "Together these used 25 vCPU-hours."]}}